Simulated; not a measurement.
{"formula": "IrVTe4", "space_group": "Cm", "property": "plasma frequency and Fermi velocity", "method": {"name": "r²SCAN+rVV10", "program": "The DFT code and BoltzTraP2 26.3.1", "known_error": "In our tests on 28 metals, its plasma frequencies missed the measured ones by 13% in the median and were mostly too high, most of all in the magnets Fe and FeSn, at 1.7 and 2.6 times the measured."}, "notes": ["BoltzTraP2 interpolated the bands from 3888 irreducible k-points. The sums over the Fermi surface are at 300 K, without spin–orbit coupling. The plasma frequency is Drude's, unscreened. All electrons are taken to have one mean free path λ, which isn't calculated. Correlations that make electrons heavier are left out.", "These are the figures of the magnetic order that is given, and can change much with that order.", "The remaining notes are on the crystal's structure and ground state.", "r²SCAN+rVV10 can give a metal moments that are too large, or that the real one lacks, and can choose the wrong order."], "structure": {"cell": {"a": 13.589, "b": 3.854, "c": 6.26, "beta": 112.44}, "sites": [["Ir", "2a", 0, 0, 0], ["V", "2a", 0.4869, 0, 0.5936], ["Te", "2a", 0.0985, 0, 0.4654], ["Te", "2a", 0.3926, 0, 0.111], ["Te", "2a", 0.6373, 0, 0.9942], ["Te", "2a", 0.8488, 0, 0.5805]], "relaxed_in": "r²SCAN+rVV10", "starting_structure": "a calculated one from the Alexandria database"}, "values": {"plasma_frequency_eV": 1.87, "rms_fermi_velocity_1e5_m_per_s": 2.63, "resistivity_times_mean_free_path_1e-16_ohm_m2": 40.0, "lowest_plasma_frequency_eV": 1.1, "highest_plasma_frequency_eV": 2.59, "resistivity_times_mean_free_path_along_best_axis_1e-16_ohm_m2": 21.3, "resistivity_times_mean_free_path_along_worst_axis_1e-16_ohm_m2": 99.7}, "ground_state": {"method": "r²SCAN+rVV10", "program": "dft", "energy_above_hull_meV_per_atom": 64, "magnetic_order": "antiferromagnetic"}, "notes_on_the_results": {"notes": ["The plasma frequency is 2.59 eV along b, 1.62 at 22° from c and 1.10 at 17° from [101], with a root mean square of 1.87. On their own k-mesh, these sums have 0.49 states per eV and atom at the Fermi level.", "The resistivity times λ is 21.3 × 10⁻¹⁶ Ω m² along b, 55.1 at 22° from c and 99.7 at 17° from [101], with a harmonic mean of 40.0.", "The remaining notes are on the crystal's structure and ground state.", "Another structure of this formula, one built by analogy with a form of TaIrTe₄, in space group Pmn2_1, lies 16 meV per atom below the crystal."]}, "run_times": {"this_property": ["r²SCAN+rVV10 single point with band energies, 16 runs (12 atoms, 288 k-points, spin-polarised): from 45 s (bands at 76 k-points) to 3.2 min (bands at 648 k-points) on 16 vCPUs (AMD EPYC), summing to 35 min.", "BoltzTraP2, band interpolation and Boltzmann transport, 4 runs (12 atoms, 12 bands): from 3 s (76 irreducible k-points) to 9 s (1,430 irreducible k-points) on 4 vCPUs (AMD EPYC), summing to 18 s.", "BoltzTraP2, band interpolation and Boltzmann transport (12 atoms, 12 bands, 3,888 irreducible k-points): 37 s on 32 vCPUs (Intel Xeon).", "Together these used 9.7 vCPU-hours."]}}